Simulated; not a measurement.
{"formula": "Co2NiPdN", "space_group": "P4/mmm", "property": "optical response and colour of a metal", "method": {"name": "r²SCAN", "program": "dft", "known_error": "In our tests on 21 metals, its reflectance near 633 nm missed the measured one by 4 percentage points in the median, but by 19 to 28 in copper, TiN and AuAl₂, and in an earlier test by 38 in VN."}, "notes": ["The spectrum is that of independent particles, without local fields or spin–orbit coupling. The free electrons' damping isn't calculated, but taken as 0.1 eV. The transitions between bands are smeared by 0.1 eV, and their lifetimes, which would smooth peaks and dips, are left out.", "A reflectance is a flat surface's at normal incidence, and the colour is that of its mirror reflection in daylight. They and ε are means over polarisations. The film is free-standing and has that mean ε, and the sunlight is AM1.5G. The sphere is far smaller than the wavelength, and a value for a range is a mean over photon energy. The dip is the lowest clear local minimum from 390 to 750 nm, and its place is only rough.", "These are the figures of the magnetic order that is given, and can change much with that order. The plasma energy and colour can be far off if the moments are false.", "The lowest plasmon is taken as the first energy at which ε₁ rises through zero with an ε₂ under 2, or under 5 if that zero is sharp.", "The remaining notes are on the crystal's structure and ground state.", "r²SCAN can give a metal moments that are too large, or that the real one lacks, and can choose the wrong order."], "values": {"unscreened_plasma_energy_of_free_electrons_eV": 2.87, "polarisation_of_plasmon_and_onset": "none, as they are those of the mean ε", "lowest_plasmon_eV": null, "interband_onset_eV": null, "reflectance_percent": {"450 nm": 44, "550 nm": 51, "633 nm": 54, "650 nm": 53}, "permittivity_at_633_nm": {"ε1": 0.89, "ε2": 20}, "dip_in_reflectance": {"wavelength_nm": 400, "reflectance_percent": 39}, "interband_ε2": {"0.5 eV": 55, "0.75 eV": 37, "1 eV": 32, "1.25 eV": 31, "1.5 eV": 28, "2 eV": 21, "3 eV": 11, "5 eV": 8.9}, "colour_CIELAB": {"L*": 77, "a*": 1, "b*": 8, "C*": 8}, "sunlight_absorbed_by_an_opaque_piece_percent": 45, "daylight_through_a_10_nm_film_percent": 27, "width_of_hyperbolic_range_eV": 0.0, "absorption_of_a_small_sphere_in_water_um2_per_um3": {"400 to 700 nm": 17, "700 to 1350 nm": 4.9}, "mean_interband_ε2_from_800_to_2500_nm": 34}, "structure": {"cell": {"a": 3.774, "c": 3.814}, "sites": [["Co", "2e", 0, 0.5, 0.5], ["Ni", "1a", 0, 0, 0], ["Pd", "1c", 0.5, 0.5, 0], ["N", "1b", 0, 0, 0.5]], "relaxed_in": "r²SCAN", "starting_structure": "a calculated one from the Alexandria database"}, "ground_state": {"method": "r²SCAN", "program": "dft", "energy_above_hull_meV_per_atom": 14, "magnetic_order": "ferromagnetic"}, "notes_on_the_results": {"notes": ["The mean ε₁ first rises through zero at 0.67 eV, but with an ε₂ of 43 that is too damped to count as a plasmon. The mean ε has no plasmon up to 24 eV.", "Up to 8 eV, the mean ε₂ of the transitions between bands has a local peak of 14 at 3.4 eV. It is already over 1 at 0.3 eV, the lowest energy that is looked at, so no onset is given.", "At 633 nm, by axis, ε is −1.0 + 19i across c and 4.7 + 24i along c.", "The absorption of a small sphere of it in water has no strong, clear peak between 0.5 and 5 eV, but rises to 59 μm² per μm³ by 5 eV. The sphere's plasmon needs ε₁ near −3.5 and a small ε₂.", "From 2.41 eV to 2.95 eV, ε₁ is negative for one polarisation and positive for another, and that is the widest of several such stretches. But to count as hyperbolic it has to be larger in size than ε₂ in both, and no such range is 0.05 eV wide. Within that stretch it comes nearest at 2.79 eV, where ε is 2.0 + 11i across c and −2.2 + 12i along c."]}, "run_times": {"this_property": ["r²SCAN single point with independent-particle optics (5 atoms, 1,458 k-points, 79 bands, k·p interpolation between the k-points, spin-polarised): 2.2 min on 4 vCPUs (AMD EPYC)."]}}